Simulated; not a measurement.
{"formula": "RbPbBiBr6", "space_group": "P-31c", "property": "relaxed structure and formation energy", "method": {"name": "r²SCAN+rVV10", "program": "dft"}, "notes": ["A learned potential took the relaxation's first steps, and DFT finished it. No distortion of lower symmetry was looked for, except any that an order of spins or orbitals brings, so the crystal may be unstable against one.", "The values with spin–orbit coupling rest on a further run, with no atom moved. All the others leave it out. In our tests on four compounds of Pb, formation energies lay 0.12 eV per atom below measured enthalpies on average without the coupling, and 0.03 below with it.", "The hull is built from a list of measured and predicted phases of these elements, in the same method. Most of those were relaxed by a learned potential and then loosely by DFT, which in a few left the potential's cell as it was.", "Without spin–orbit coupling, which lowers free atoms of Tl, Pb, Bi and Po, the cohesive energy is too high.", "The formation energy is relative to bcc Rb, fcc Pb, rhombohedral Bi and solid Br₂.", "Our list of phases has no other structure of this formula, so none was compared.", "Without spin–orbit coupling, the gap in r²SCAN+rVV10 of a compound of Pb, Bi or Po can be far wider than the real one, as it is in PbTe and Bi₂Te₃.", "With spin–orbit coupling a gap in r²SCAN+rVV10 is usually too narrow, so it needn't be nearer the real one than the gap without."], "structure": {"cell": {"a": 7.629, "c": 14.049}, "sites": [["Rb", "2b", 0, 0, 0], ["Pb", "2c", "1/3", "2/3", 0.25], ["Bi", "2d", "2/3", "1/3", 0.25], ["Br", "12i", 0.0155, 0.3816, 0.6285]], "relaxed_in": "r²SCAN+rVV10", "before_relaxation": {"source": "a calculated one from the Alexandria database", "space_group": "P-31c", "cell": {"a": 7.734, "c": 15.019}, "sites": [["Rb", "2b", 0, 0, 0], ["Pb", "2c", "1/3", "2/3", 0.25], ["Bi", "2d", "2/3", "1/3", 0.25], ["Br", "12i", 0.0163, 0.3807, 0.6359]]}}, "values": {"formation_energy_eV_per_atom": -1.148, "energy_above_hull_meV_per_atom": 37, "cohesive_energy_eV_per_atom": 2.86, "band_gap_eV": 3.39, "gap_is_direct": false, "least_direct_gap_eV": 3.42, "density_g_per_cm3": 4.6, "volume_Å3_per_atom": 39.35, "magnetic_order": "none", "formation_energy_with_spin_orbit_eV_per_atom": -1.072, "band_gap_with_spin_orbit_eV": 2.51, "least_direct_gap_with_spin_orbit_eV": 2.54, "dimensions_of_bonding": 3, "is_polar": false, "nearest_neighbours_Å": {"Bi–Br": 2.87, "Pb–Br": 3.03, "Rb–Br": 3.38}, "neighbours": {"Rb": "6 Br at 3.38 Å [RbBr₆ octahedron, angles 86 to 94°]", "Pb": "6 Br at 3.03 Å [PbBr₆ octahedron, angles 81 to 98°]", "Bi": "6 Br at 2.87 Å [BiBr₆ octahedron, angles 86 to 98°]", "Br": "1 Bi at 2.87 Å, 1 Pb at 3.03 Å and 1 Rb at 3.38 Å"}, "lowest_mixture_of_other_formulas": [{"formula": "RbPb2Br5", "space_group": "I4/mcm", "share_of_atoms": 0.444, "formation_energy_eV_per_atom": -1.324, "structure_is_from": "the Materials Project"}, {"formula": "BiBr3", "space_group": "C2/m", "share_of_atoms": 0.296, "formation_energy_eV_per_atom": -0.814, "structure_is_from": "the Materials Project"}, {"formula": "Rb3Bi2Br9", "space_group": "P2_1/c", "share_of_atoms": 0.259, "formation_energy_eV_per_atom": -1.372, "structure_is_from": "the Materials Project"}], "energy_above_that_mixture_meV_per_atom": 37}, "notes_on_the_results": {"notes": ["Through its 6 Br, Pb shares edges with 3 Bi. Through its 6 Br, Bi shares edges with 3 Pb. That count leaves out Rb.", "No moments survive from a start with parallel spins.", "The band gap is indirect, from a point near k = (0.22, 0.16, 0.11) to Γ. The least direct gap lies at Γ. Here k is in the reciprocal axes of the conventional cell."], "on_the_method": {"known_error": "On compounds with a large volume per atom in our tests, it missed measured formation enthalpies by 0.06 eV per atom and volumes by 1.7% on average. Its competing phases and elements may have used any of our builds. Put on one zero, their energies agreed within 0.13 meV per atom in nine of ten, but about one magnetic run in fifty ended in another state."}}, "run_times": {"relaxation_and_ground_state": ["The learned potential PET-MAD, first guess at the structure, which DFT may not use (18 atoms): 11 s on 4 vCPUs (AMD EPYC).", "r²SCAN+rVV10 single point, 2 runs (18 atoms): 10 s (12 k-points) and 21 s (18 k-points, spin-polarised) on 4 vCPUs (AMD EPYC).", "r²SCAN+rVV10 relaxation, 2 runs (18 atoms): 10 s (75 k-points, 2 steps) and 17 s (18 k-points, 7 steps) on 16 vCPUs.", "r²SCAN+rVV10 single point with band energies, 2 runs (18 atoms, 18 k-points): 6 s (bands at 15 k-points) and 12 s (bands at 30 k-points) on 16 vCPUs.", "r²SCAN+rVV10+SOC single point with band energies, 2 runs (18 atoms, 12 k-points): 15 s (bands at 9 k-points) and 17 s (with a search for the band edges over many further k-points) on 16 vCPUs (AMD EPYC).", "Together these used 23 vCPU-minutes."]}}